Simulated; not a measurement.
{"formula": "Ti5As3", "space_group": "P6_3/mcm", "property": "magnetic ordering temperature, exchange couplings and magnons", "method": {"name": "r²SCAN linear response, with a classical Monte Carlo", "program": "The DFT code and UppASD 6.0.2"}, "notes": ["The spins are turned slightly, with all the electrons free to relax, and the energy is mapped on E = −Σ J e·e over pairs of unit vectors, so a positive J favours parallel spins.", "The model leaves out anisotropy, which can hold a collinear order against a small gain.", "The Curie–Weiss temperature is much rougher than an ordering temperature, and can have the wrong sign where couplings compete.", "A coupling's neighbours are the number of such pairs that an atom of its first site has, on average.", "An element's sites are numbered as they come in the structure."], "caution": "Some of these results are doubtful; see the notes after them.", "structure": {"cell": {"a": 7.53, "c": 5.168}, "sites": [["Ti", "4d", "1/3", "2/3", 0], ["Ti", "6g", 0.2586, 0, 0.25], ["As", "6g", 0.6175, 0, 0.25]], "relaxed_in": "r²SCAN", "starting_structure": "a calculated one from the Materials Project"}, "values": {"curie_temperature_K": null, "mean_field_temperature_K": null, "curie_weiss_temperature_K": 107, "model_keeps_the_order": false, "magnon_bandwidth_meV": null, "mean_spins_with_what_they_induce_μB": {"Ti2": 0.48}, "chief_couplings": [{"pair": "Ti2–Ti2", "distance_Å": 3.24, "neighbours": 4, "J_meV": 1.06}, {"pair": "Ti2–Ti2", "distance_Å": 3.37, "neighbours": 2, "J_meV": 3.23}, {"pair": "Ti2–Ti2", "distance_Å": 4.46, "neighbours": 2, "J_meV": 1.55}, {"pair": "Ti2–Ti2", "distance_Å": 4.67, "neighbours": 2, "J_meV": 5.48}, {"pair": "Ti2–Ti2", "distance_Å": 5.17, "neighbours": 2, "J_meV": 0.62}, {"pair": "Ti2–Ti2", "distance_Å": 6.17, "neighbours": 4, "J_meV": 0.54}]}, "ground_state": {"method": "r²SCAN", "program": "dft", "energy_above_hull_meV_per_atom": 38, "magnetic_order": "ferromagnetic", "kind_of_order_is_decided_in_this_method": false}, "notes_on_the_results": {"notes": ["In this calculation it is a metal.", "All of one atom's couplings add up to: Ti2 +27.6 meV. The model fades them out between 12 and 24 Å, and each sum is of the faded ones, though the chief couplings are given whole.", "Cooled in UppASD, the model ends in a spiral with a period of about 11 Å, 1.6 meV per spin below this order. That gain is 10.1% of the cooled state's energy. In that state the Ti2–Ti2 pairs at 4.46 Å that are parallel in this order have a mean cosine of −0.26, and the Ti2–Ti2 pairs at 7.13 Å that are parallel in this order have a mean cosine of −0.50.", "In a classical Monte Carlo (UppASD) the cooled state orders at 90 K, against 119 K in mean field. Since that state isn't the collinear order that was calculated, neither of its temperatures is given as a value. Couplings from small turns may not hold so far from the calculated order, so they suggest only that turning some spins would lower it. Moments this small change their size as they turn, which the model leaves out, so the temperatures may be wrong by a factor of two or more.", "The response is on a k-mesh of 490 points, with a smearing of 0.1 eV.", "A metal's distant couplings converge slowly. In our test on 142 metals of up to 16 atoms, by the force theorem, a k-mesh 1.5 times as fine, with the couplings faded out by 36 Å, changed the mean-field temperature by a median 1%. It changed those stiffnesses and magnon speeds that we would give as values by a median 3%, and one in ten by over 14%, and it reversed the order's stability against small turns in 9 of the metals.", "The remaining notes are on the crystal's structure and ground state.", "Another structure of this formula, one from the Materials Project in space group Pnma, lies 14 meV per atom below the crystal.", "The magnetic order is undecided, since the lowest states are too close to rank with confidence. DFT often gives a metal weak moments that the real one lacks, so this one's may not be real."]}, "run_times": {"this_property": ["r²SCAN single point (16 atoms, 96 k-points, spin-polarised, light settings): 16 s on 4 vCPUs (Intel Xeon).", "r²SCAN single point with exchange couplings (16 atoms, 490 k-points, spin-polarised): 6.5 min on 16 vCPUs (Intel Xeon).", "UppASD, classical Heisenberg Monte Carlo temperature scan with the model's ground state (6 spins and 4,092 couplings per cell, supercells of some thousands of spins): 7.2 min on 4 vCPUs (AMD EPYC).", "Together these used 2.2 vCPU-hours."]}}